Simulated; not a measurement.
{"formula": "Cs3Ta(O2)4", "space_group": "I-42m", "property": "Bader charges", "method": {"name": "r²SCAN, with Bader's analysis of the density", "program": "our DFT code", "known_error": "In our tests on over 100 crystals, our DFT code's and VASP's mean charges of an element differed by 0.01 e in the median, and by about 0.3 e at most, in perchlorates, where our DFT code's match a calculation with all the electrons."}, "notes": ["A Bader charge is not an oxidation state: in a salt it's usually smaller, and in an alloy it also counts how the atoms share the space.", "Our own script averages the atoms' charges, and gives any maximum of the density on a bond between two like atoms of a non-metal or metalloid to those atoms.", "The values leave out spin–orbit coupling.", "The remaining notes are on the crystal's structure and ground state.", "In a wide-gap oxide of Ti, V, Nb, Ta, Mo or W, the gap in r²SCAN is typically 0 to 15% below the measured edge of absorption, by our tests."], "values": {"mean_charges_e": {"Cs": 0.9, "Ta": 2.92, "O": -0.7}, "mean_basin_volumes_Å3": {"Cs": 34.4, "Ta": 9.0, "O": 14.6}}, "structure": {"cell": {"a": 7.435, "c": 8.292}, "sites": [["Cs", "2a", 0, 0, 0], ["Cs", "4d", 0, 0.5, 0.25], ["Ta", "2b", 0, 0, 0.5], ["O", "8i", 0.1294, 0.1294, 0.3227], ["O", "8i", 0.1953, 0.1953, 0.4821]], "relaxed_in": "r²SCAN", "starting_structure": "a calculated one from the Materials Project"}, "ground_state": {"method": "r²SCAN", "program": "our DFT code", "energy_above_hull_meV_per_atom": 102, "magnetic_order": "none"}, "run_times": {"this_property": ["Our DFT code, r²SCAN single point with Bader charges (12 atoms, 192 k-points): 13 s on 4 vCPUs (AMD EPYC)."]}}